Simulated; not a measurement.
{"formula": "Zn3Sn2O7", "space_group": "Cmc2_1", "property": "lattice thermal conductivity", "of": {"temperature_K": 600}, "method": {"name": "the phonons' Boltzmann equation with three-phonon, four-phonon and isotope scattering, and wave-like tunnelling between branches, on forces from r²SCAN", "program": "The DFT code, phono3py 4.13 and FourPhonon 1.3, with our own scripts for the force constants", "known_error": "In our test of r²SCAN near 300 K on 7 crystals with such strongly damped phonons, it was typically a factor of 1.4 from the measured value, and mostly too low."}, "notes": ["The crystal is taken as perfectly ordered, and any mixing of its elements on one kind of site, as in a solid solution, would usually lower the conductivity, and greatly if their masses differ widely.", "The conductivity is a mean over directions, for the perfect lattice as it is at 0 K, whether or not that survives to this temperature.", "The force constants were fitted to the forces in 70 randomly displaced supercells, with Born charges found by perturbation theory with r²SCAN.", "The strongest bonds set the cubic forces' share, which says little of a loosely held atom.", "The carriers' medians are weighted by the heat that each mode carries, and that of the free path needn't be the product of the other two. These medians follow whichever modes still carry the heat, so more scattering can raise them.", "Branches are counted from the lowest at each wavevector.", "The phonons' mesh has 294 wavevectors, and a listed mode's share of the heat is that of all its equivalent wavevectors together. The modes nearest Γ also stand for the longer waves that the mesh misses, so their shares, and those of the lowest frequencies, depend on the mesh. The four-phonon rates are sampled at random, so the lifetime and share of a mode that is scattered mostly that way can be far off.", "Tunnelling between branches is in the conductivity, and is left out of the shares of the heat and of the medians.", "An element's sites are numbered in the order in which the structure lists them.", "Wavevectors q are in the reciprocal axes of the conventional cell.", "The values leave out spin–orbit coupling.", "The remaining notes are on the crystal's structure and ground state.", "The gap of an oxide of Zn, Cd, In or tetravalent Sn in r²SCAN is often half the real one."], "caution": "Some of these results are doubtful; see the notes after them.", "structure": {"cell": {"a": 18.785, "b": 5.327, "c": 5.312}, "sites": [["Zn", "4a", 0, 0.2465, 0], ["Zn", "8b", 0.2045, 0.2764, 0.0667], ["Sn", "8b", 0.1038, 0.2473, 0.5294], ["O", "4a", 0, 0.1204, 0.6242], ["O", "8b", 0.0745, 0.4185, 0.2014], ["O", "8b", 0.1358, 0.0826, 0.8558], ["O", "8b", 0.2056, 0.3692, 0.4386]], "relaxed_in": "r²SCAN", "starting_structure": "a calculated one from the Alexandria database"}, "values": {"conductivity_W_per_m_K": 3.2, "conductivity_by_axis_W_per_m_K": {"a": 3.2, "b": 3.2, "c": 3.2}, "isotopically_pure_conductivity_W_per_m_K": 3.2, "conductivity_in_100_nm_grains_W_per_m_K": 2.5, "conductivity_by_axis_within_one_100_nm_grain_W_per_m_K": {"a": 2.2, "b": 2.6, "c": 2.7}, "frequency_below_which_heat_is_carried_in_100_nm_grains_cm-1": {"50%": 67, "90%": 236}, "percent_of_heat_by_the_lowest_three_branches_in_100_nm_grains": 55, "lattice_thermal_diffusivity_mm2_per_s": 0.92, "isochoric_heat_capacity_MJ_per_m3_K": 3.49, "heat_carriers": {"median_free_path_nm": 35, "median_speed_km_per_s": 3.1, "median_lifetime_ps": 9.4, "percent_of_heat_capacity_that_carries_half_the_heat": 0.29}, "frequency_below_which_heat_is_carried_cm-1": {"50%": 57, "90%": 190}, "percent_of_heat_by_frequency_cm-1": {"0 to 50": 43, "50 to 100": 34, "100 to 150": 7, "150 to 200": 6, "200 to 250": 3, "250 to 300": 1, "over 300": 5}, "percent_of_heat_by_branch": {"1": 19, "2": 32, "3": 12, "4": 12, "5": 1, "6": 1, "7 to 72": 22}, "modes_that_carry_the_most_heat": [{"branch": 2, "at": "q = (1/3, 0, 0)", "equivalent_wavevectors": 2, "frequency_cm-1": 21, "speed_km_per_s": 3.5, "lifetime_ps": 86, "percent_of_heat": 5.7}, {"branch": 3, "at": "q = (1/3, 0, 0)", "equivalent_wavevectors": 2, "frequency_cm-1": 37, "speed_km_per_s": 6.2, "lifetime_ps": 21, "percent_of_heat": 4.3}, {"branch": 3, "at": "q = (0, 0, 1/7)", "equivalent_wavevectors": 2, "frequency_cm-1": 62, "speed_km_per_s": 6.6, "lifetime_ps": 9.9, "percent_of_heat": 4.2}, {"branch": 4, "at": "q = (1/3, 1/7, 0)", "equivalent_wavevectors": 4, "frequency_cm-1": 67, "speed_km_per_s": 5.6, "lifetime_ps": 8.8, "percent_of_heat": 4.1}, {"branch": 4, "at": "q = (0, 1/7, 0)", "equivalent_wavevectors": 2, "frequency_cm-1": 56, "speed_km_per_s": 5.9, "lifetime_ps": 11, "percent_of_heat": 3.8}, {"branch": 2, "at": "q = (1/3, 1/7, 1/7)", "equivalent_wavevectors": 8, "frequency_cm-1": 48, "speed_km_per_s": 3.1, "lifetime_ps": 13, "percent_of_heat": 3.3}, {"branch": 1, "at": "q = (1/3, 0, 0)", "equivalent_wavevectors": 2, "frequency_cm-1": 19, "speed_km_per_s": 3.1, "lifetime_ps": 64, "percent_of_heat": 3.3}, {"branch": 2, "at": "q = (0, 1/7, 0)", "equivalent_wavevectors": 2, "frequency_cm-1": 30, "speed_km_per_s": 3.3, "lifetime_ps": 25, "percent_of_heat": 2.6}], "heat_capacity_weighted_anharmonic_linewidth_percent_of_frequency": 4.8, "cubic_forces_at_classical_thermal_displacements_percent_of_harmonic": 22, "four_phonon_percent_of_heat_carrying_phonons_scattering": 17, "tunnelling_percent_of_conductivity": 27}, "ground_state": {"method": "r²SCAN", "program": "dft", "energy_above_hull_meV_per_atom": 55, "magnetic_order": "none"}, "notes_on_the_results": {"notes": ["The conductivity would be 16% higher without four-phonon scattering, and unchanged in the relaxation-time approximation.", "Our own correction for the longest sound waves, which phono3py's mesh samples poorly, gives 13% of the conductivity.", "The grains' walls are taken to scatter every phonon. The conductivity in grains includes 0.87 W/(m K) of tunnelling, which was calculated again with the walls' scattering added to the modes' widths. The values by axis within one grain include tunnelling.", "Tunnelling isn't calculated again for the mean values without four-phonon scattering and with one isotope of each element, but is held at 0.87 W/(m K).", "By the fitted force constants, the lowest optical mode at Γ is 25 cm⁻¹, with 55% of its kinetic energy on O (28% on O2 and 25% on O3), 29% on Sn and 16% on Zn (10% on Zn2); and the lowest mode of the waves that double the cell, at the zone-boundary point q = (1, 0, 0), is 51 cm⁻¹, moving the atoms mostly along c, with 52% of its kinetic energy on Sn, 27% on Zn (18% on Zn1) and 21% on O. Under 40 cm⁻¹ the fit can be off by tens of cm⁻¹, and can hide a weak instability. A mode can be low because its atoms are heavy, so these shares needn't show which atom is held most loosely.", "At 600 K its phonons are strongly damped. Heat then also shifts their frequencies, which is left out, and can change the value by a third or more.", "A separate calculation of its harmonic spectrum, by frozen waves, found no imaginary mode at its own wavevectors."]}, "run_times": {"this_property": ["Drawing of randomly displaced supercells: 3 s on 4 vCPUs (AMD EPYC).", "r²SCAN single point, 74 runs: from 8 s (72 atoms, 6 k-points) to 37 s (120 atoms, 12 k-points) on 16 vCPUs (AMD EPYC), summing to 26 min.", "r²SCAN DFPT permittivity and Born charges with their ground state (24 atoms, 75 k-points, further k-points of its own for the field's response): 4.2 min on 4 vCPUs (AMD EPYC).", "phono3py and FourPhonon, phonon Boltzmann transport with three-phonon scattering and randomly sampled four-phonon processes, after a fit of force constants to given forces (24 atoms, 294 three-phonon q-points): 11 min on 16 vCPUs (Intel Xeon).", "Together these used 10 vCPU-hours."]}}